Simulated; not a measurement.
{"formula": "C14H14ClN3O", "space_group": "P-1", "property": "relaxed structure and formation energy", "method": {"name": "r²SCAN+rVV10", "program": "dft", "known_error": "On molecular and organic crystals with hydrogen in our tests, none with a Hubbard U, it put 14 formation energies 0.1 eV per atom below their measured enthalpies, and made volumes 5% too small, on average. Its competing phases and elements may have used any of our builds. Put on one zero, their energies agreed within 0.13 meV per atom in nine of ten, but about one magnetic run in fifty ended in another state."}, "notes": ["The hull is built from a list of measured and predicted phases of these elements, in the same method. Most of those were relaxed by a learned potential and then loosely by DFT, which in a few left the potential's cell as it was.", "The formation energy leaves out zero-point energy, which matters with so much hydrogen, and in our tests those of compounds rich in N–H bonds lay 0.06 to 0.19 eV per atom below their measured enthalpies.", "The cohesive energy is relative to free atoms, and not to free molecules.", "An organic compound can lie far above the hull and still keep, since its bonds change only over high barriers.", "The groups are judged by their atoms' distances, and leave out bonds to metals.", "A label such as C1 counts that element's sites, in the structure's order.", "The formation energy is relative to graphite, H₂ molecules, O₂ molecules, N₂ molecules and Cl₂ molecules.", "Our list of phases has no other structure of this formula, so none was compared.", "In a crystal of molecules, the gap in r²SCAN+rVV10 was typically 35 to 45% narrower than by G₀W₀ in our tests."], "values": {"formation_energy_eV_per_atom": -0.168, "energy_above_hull_meV_per_atom": 167, "cohesive_energy_eV_per_atom": 4.99, "band_gap_eV": 3.7, "gap_is_direct": true, "least_direct_gap_eV": 3.7, "density_g_per_cm3": 1.46, "volume_Å3_per_atom": 9.5, "magnetic_order": "none", "covalent_groups_of_non_metals_per_formula_unit": {"C14H14N3O": 1}, "dimensions_of_bonding": 0, "is_polar": false, "nearest_neighbours_Å": {"H–O": 0.99, "H–N": 1.02, "C–H": 1.08, "C–N": 1.33, "C–O": 1.37, "C–C": 1.38, "H–Cl": 2.05}, "neighbours": {"C1, C2, C3, C4, C5, C6, C7 and C9": "1 H at 1.08 to 1.09 Å and 2 C at 1.38 to 1.40 Å (C–C–C 117 to 122°)", "C8 and C10": "2 C at 1.38 to 1.40 Å and 1 N at 1.39 Å", "C11": "3 C (1 at 1.39, 1 at 1.40 and 1 at 1.51 Å)", "C12": "3 N (1 at 1.33 and 2 at 1.35 Å)", "C13": "1 O at 1.37 Å and 2 C at 1.39 and 1.40 Å", "C14": "2 H at 1.09 and 1.10 Å (105° apart), 1 N at 1.45 Å and 1 C at 1.51 Å (N–C–C 114°)", "H1, H2, H3, H4, H5, H6, H7, H9, H13 and H14": "1 C at 1.08 to 1.10 Å", "H8 and H10": "1 N at 1.03 Å, facing 1 Cl at 2.06 Å (N–H···Cl 173 to 174°)", "H11": "1 N at 1.02 Å, facing 1 O at 1.92 Å (N–H···O 166°)", "H12": "1 O at 0.99 Å, facing 1 Cl at 2.05 Å (O–H···Cl 163°)", "O": "1 H at 0.99 Å and 1 C at 1.37 Å", "N1, N2 and N3": "1 H at 1.02 to 1.03 Å and 2 C at 1.33 to 1.45 Å (C–N–C 109 to 124°)", "Cl": "3 H (1 at 2.05 and 2 at 2.06 Å)"}, "lowest_mixture_of_other_formulas": [{"formula": "C", "share_of_atoms": 0.409}, {"formula": "NH3·H2O", "space_group": "Pbca", "share_of_atoms": 0.212, "formation_energy_eV_per_atom": -0.675}, {"formula": "NH4Cl", "space_group": "P-43m", "share_of_atoms": 0.182, "formation_energy_eV_per_atom": -0.706, "structure_is_from": "the Materials Project"}, {"formula": "NH3", "space_group": "P2_13", "share_of_atoms": 0.121, "formation_energy_eV_per_atom": -0.365, "structure_is_from": "the Materials Project"}, {"formula": "CH4", "space_group": "I-43m", "share_of_atoms": 0.076, "formation_energy_eV_per_atom": -0.258, "structure_is_from": "the Materials Project"}], "energy_above_that_mixture_meV_per_atom": 167}, "structure": {"cell": {"a": 7.628, "b": 8.016, "c": 10.443, "alpha": 84.29, "beta": 81.21, "gamma": 85.9}, "sites": [["C", "2i", 0.0152, 0.235, 0.0401], ["C", "2i", 0.0729, 0.1179, 0.1345], ["C", "2i", 0.1386, 0.3279, 0.9558], ["C", "2i", 0.1217, 0.6722, 0.2997], ["C", "2i", 0.1464, 0.4979, 0.2982], ["C", "2i", 0.1644, 0.7543, 0.4014], ["C", "2i", 0.213, 0.398, 0.399], ["C", "2i", 0.2316, 0.6549, 0.5007], ["C", "2i", 0.2527, 0.0957, 0.1448], ["C", "2i", 0.2541, 0.48, 0.5001], ["C", "2i", 0.3193, 0.3053, 0.9626], ["C", "2i", 0.3347, 0.5517, 0.6822], ["C", "2i", 0.375, 0.1886, 0.059], ["C", "2i", 0.4576, 0.3922, 0.8647], ["H", "2i", -0.0228, 0.0433, 0.1991], ["H", "2i", 0.0942, 0.4199, 0.8826], ["H", "2i", 0.1246, 0.7487, 0.9697], ["H", "2i", 0.0688, 0.746, 0.2201], ["H", "2i", 0.1142, 0.4373, 0.2171], ["H", "2i", 0.1449, 0.8892, 0.4036], ["H", "2i", 0.2319, 0.2628, 0.3982], ["H", "2i", 0.3004, 0.8139, 0.6392], ["H", "2i", 0.3014, 0.0049, 0.217], ["H", "2i", 0.3373, 0.2948, 0.6464], ["H", "2i", 0.3952, 0.6544, 0.8374], ["H", "2i", 0.4229, 0.9185, 0.8657], ["H", "2i", 0.4323, 0.5747, 0.089], ["H", "2i", 0.517, 0.3053, 0.7934], ["O", "2i", 0.4468, 0.8307, 0.9358], ["N", "2i", 0.2832, 0.6947, 0.6151], ["N", "2i", 0.3192, 0.4203, 0.6145], ["N", "2i", 0.3913, 0.5448, 0.7965], ["Cl", "2i", 0.3654, 0.0395, 0.693]], "relaxed_in": "r²SCAN+rVV10", "before_relaxation": {"source": "a measured one from the Crystallography Open Database", "space_group": "P-1", "cell": {"a": 7.63, "b": 8.089, "c": 10.979, "alpha": 83.5, "beta": 84.62, "gamma": 86}, "sites": [["C", "2i", 0.0198, 0.2355, 0.0361], ["C", "2i", 0.0816, 0.1253, 0.1294], ["C", "2i", 0.1388, 0.3213, 0.9537], ["C", "2i", 0.1432, 0.6639, 0.3093], ["C", "2i", 0.1632, 0.4922, 0.3117], ["C", "2i", 0.1822, 0.7435, 0.4077], ["C", "2i", 0.2217, 0.3923, 0.4122], ["C", "2i", 0.2406, 0.6446, 0.5079], ["C", "2i", 0.2582, 0.1043, 0.143], ["C", "2i", 0.2586, 0.4725, 0.5105], ["C", "2i", 0.3188, 0.2994, 0.964], ["C", "2i", 0.3338, 0.5404, 0.6885], ["C", "2i", 0.3767, 0.1899, 0.0608], ["C", "2i", 0.4532, 0.3816, 0.8708], ["H", "2i", 0.0027, 0.0647, 0.1836], ["H", "2i", 0.0971, 0.3951, 0.8902], ["H", "2i", 0.1006, 0.7478, 0.9716], ["H", "2i", 0.1028, 0.7269, 0.2403], ["H", "2i", 0.1365, 0.4427, 0.2438], ["H", "2i", 0.1694, 0.8589, 0.4061], ["H", "2i", 0.2355, 0.277, 0.4136], ["H", "2i", 0.2972, 0.7823, 0.638], ["H", "2i", 0.2987, 0.0322, 0.2079], ["H", "2i", 0.3357, 0.3076, 0.6509], ["H", "2i", 0.3833, 0.6459, 0.8377], ["H", "2i", 0.4223, 0.8987, 0.8736], ["H", "2i", 0.4484, 0.5916, 0.0867], ["H", "2i", 0.4977, 0.3024, 0.8136], ["O", "2i", 0.444, 0.8271, 0.9301], ["N", "2i", 0.2885, 0.6828, 0.6198], ["N", "2i", 0.3177, 0.412, 0.6244], ["N", "2i", 0.3858, 0.5333, 0.801], ["Cl", "2i", 0.3441, 0.0317, 0.694]]}}, "measured": ["Measured at 298 K: a = 7.630 Å, b = 8.089 Å, c = 10.979 Å, α = 83.50°, β = 84.62° and γ = 86.00° (Gogoi and Das, Crystal Growth & Design, 2012; COD 4506473). The relaxed volume is 6.3% smaller. In the measured cell, the relaxed fractional coordinates put every atom but H within 0.21 Å of its measured place, and every H within 0.38 Å. A measured place of H is often rough, above all where it was found with X-rays, which hardly see H and put it too near the atom that it is bonded to."], "notes_on_the_results": {"notes": ["DFT reaches this structure both by itself and after a learned potential has taken the relaxation's first steps. No distortion of lower symmetry was looked for, except any that an order of spins or orbitals brings, so the crystal may be unstable against one.", "Its volume ends 6% smaller than in the measured structure from which it began. The calculation leaves out thermal and zero-point expansion.", "The strongest bonds, judged by their lengths, form separate C₁₄H₁₄ON₃ groups and single Cl atoms, and the shortest contact between those is H–O at 1.92 Å. That joins two of one kind of part, and not parts of different kinds. Between atoms other than H it is O–N at 2.92 Å.", "No moments survive from a start with parallel spins.", "The band gap is direct, at the zone-boundary point k = (0.5, 0, 0.5). The valence bands are as high at the zone-boundary point k = (0.5, 0, 0), to within 0.01 eV. Here k is in the reciprocal axes of the conventional cell."]}, "run_times": {"relaxation_and_ground_state": ["The learned potential PET-MAD, first guess at the structure, which DFT may not use (66 atoms): 56 s on 4 vCPUs (AMD EPYC).", "r²SCAN+rVV10 single point, 2 runs (66 atoms, 18 k-points, spin-polarised): 16 to 18 s each on 16 vCPUs (AMD EPYC).", "r²SCAN+rVV10 relaxation, 5 runs (66 atoms): from 6 s (18 k-points, 2 steps) to 46 s (18 k-points, 14 steps) on 16 vCPUs (AMD EPYC), summing to 2.0 min.", "r²SCAN+rVV10 single point with band energies, 2 runs (66 atoms, 18 k-points): 15 s (bands at 30 k-points) and 27 s (bands at 81 k-points) on 16 vCPUs (AMD EPYC).", "Together these used 57 vCPU-minutes."]}}